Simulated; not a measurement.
{"formula": "Ca2RhSnO6", "space_group": "P2_1/c", "property": "Bader charges", "method": {"name": "r²SCAN, with Bader's analysis of the density", "program": "our DFT code", "known_error": "In our tests on over 100 crystals, our DFT code's and VASP's mean charges of an element differed by 0.01 e in the median, and by about 0.3 e at most, in perchlorates, where our DFT code's match a calculation with all the electrons."}, "notes": ["A Bader charge is not an oxidation state: in a salt it's usually smaller, and in an alloy it also counts how the atoms share the space.", "Our own script averages the atoms' charges, and gives any maximum of the density on a bond between two like atoms of a non-metal or metalloid to those atoms.", "The values leave out spin–orbit coupling.", "The remaining notes are on the crystal's structure and ground state.", "The magnetic orders were compared without spin–orbit coupling, which is strong on Rh, and can change which is lowest.", "r²SCAN can choose the wrong magnetic order, or give one to a crystal that really has none."], "caution": "The crystal's structure or ground state is in some doubt; see the notes after the results.", "structure": {"cell": {"a": 5.423, "b": 5.648, "c": 9.408, "beta": 124.58}, "sites": [["Ca", "4e", 0.2336, 0.0575, 0.7497], ["Rh", "2a", 0, 0, 0], ["Sn", "2d", 0.5, 0, 0.5], ["O", "4e", 0.1412, 0.2006, 0.4458], ["O", "4e", 0.2471, 0.6965, 0.449], ["O", "4e", 0.3461, 0.037, 0.2444]], "relaxed_in": "r²SCAN", "starting_structure": "a calculated one from the Alexandria database"}, "values": {"mean_charges_e": {"Ca": 1.6, "Rh": 1.64, "Sn": 2.53, "O": -1.23}, "mean_basin_volumes_Å3": {"Ca": 11.3, "Rh": 10.9, "Sn": 9.8, "O": 12.6}}, "ground_state": {"method": "r²SCAN", "program": "our DFT code", "energy_above_hull_meV_per_atom": 51, "magnetic_order": "antiferromagnetic"}, "notes_on_the_results": {"notes": ["The remaining notes are on the crystal's structure and ground state.", "The ground state's band edges weren't searched for again with spin–orbit coupling, so its gap with that may be too wide.", "Without a U, the gap in r²SCAN of a compound with moments on an open d shell can be several times too narrow."]}, "run_times": {"this_property": ["Our DFT code, r²SCAN single point with Bader charges (40 atoms, 210 k-points, spin-polarised): 2.5 min on 16 vCPUs (AMD EPYC)."]}}